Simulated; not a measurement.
{"formula": "Ag5PS4Br2", "space_group": "Amm2", "property": "effective masses", "method": {"name": "r²SCAN without spin–orbit coupling or phonons, as the bare bands' conductivity masses, averaged over each edge's carriers at 300 K", "program": "The DFT code and BoltzTraP2 26.3.1", "known_error": "In our tests against HSE06 with spin–orbit coupling, r²SCAN's mean masses were 8% off for the electrons of 12 semiconductors and 13% off for the holes of nine, which were mostly too light."}, "notes": ["A carrier's mass is the harmonic mean over directions.", "The distance to the next band is the least at one k-point, among the states within 0.1 eV of the edge.", "Coordinates of k are in the reciprocal axes of the conventional cell.", "The remaining notes are on the crystal's structure and ground state.", "r²SCAN puts Cu's and Ag's filled d levels too high, so such a compound's gap is typically 0.6 to 1.1 eV too narrow, and can close."], "structure": {"cell": {"a": 7.507, "b": 11.288, "c": 6.387}, "sites": [["Ag", "2a", 0, 0, 0], ["Ag", "8f", 0.2892, 0.1922, 0.4365], ["P", "2b", 0.5, 0, 0.0388], ["S", "4c", 0.2761, 0, 0.2288], ["S", "4e", 0.5, 0.1447, 0.8403], ["Br", "4d", 0, 0.1693, 0.6883]], "relaxed_in": "r²SCAN", "starting_structure": "a calculated one, made by putting other elements into a structure from the Materials Project or the Crystallography Open Database and relaxing it with the learned potential PET-OMat"}, "values": {"electron_mass_mₑ": 0.25, "electron_masses_by_direction_mₑ": {"along b": 0.2, "along c": 0.27, "along a": 0.31}, "electron_density_of_states_mass_mₑ": 0.25, "effective_density_of_conduction_states_at_300_K_per_cm3": 3e+18, "conduction_bottom_at": "Γ", "distance_to_the_next_conduction_band_eV": 1.35, "hole_mass_mₑ": 1.6, "hole_masses_by_direction_mₑ": {"along b": 0.97, "along a": 2.1, "along c": 2.4}, "hole_density_of_states_mass_mₑ": 3.2, "effective_density_of_valence_states_at_300_K_per_cm3": 1.4e+20, "valence_top_at": "near k = (0, 1, 0.14)", "distance_to_the_next_valence_band_eV": 0.06}, "ground_state": {"method": "r²SCAN", "program": "dft", "energy_above_hull_meV_per_atom": 0, "magnetic_order": "none"}, "run_times": {"this_property": ["r²SCAN single point with band energies, 2 runs (12 atoms, 36 k-points): 6 s (bands at 1 k-point) and 16 s (bands at 51 k-points) on 4 vCPUs.", "r²SCAN single point with band energies, 5 runs (12 atoms, 36 k-points): from 7 s (bands at 70 k-points) to 45 s (bands at 258 k-points) on 16 vCPUs, summing to 1.9 min.", "BoltzTraP2, band interpolation and Boltzmann transport (12 atoms, 5 bands, 604 irreducible k-points): 32 s on 4 vCPUs (Intel Xeon).", "Together these used 34 vCPU-minutes."]}}